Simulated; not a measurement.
{"formula": "Mg16CoAl12", "space_group": "Cm", "property": "orbital make-up of the electronic states", "method": {"name": "r²SCAN, with Löwdin's projections of the states", "program": "our DFT code", "known_error": "In our tests on 61 crystals, our DFT code and VASP agreed within 0.05 eV on a centre and 1 point on a share nine times in ten, but another choice of orbitals often changes a share by 10 to 60% of itself, and typically moves a centre by 0.1 eV, or by 0.3 for an early metal's d and 0.7 for a metal's p."}, "notes": ["Our DFT code projects the states on free atoms' orbitals, made orthogonal by Löwdin's method, and our own script averages over energy, so counts and shares are approximate.", "A shell's centre is the mean energy of the middle 80% of its filled states, over all its element's atoms, and its marks are the means around their 10% and 90% points. Its count includes its share of the bonds, so a formally empty shell has one too.", "Energies are from the Fermi level, and states are counted down to −12 eV, or −17 for Al 3p. A shell may have gaps between its marks, so its centre is a mean and needn't be a level. Weight in a distant band can pull a mark far out, and the centre too.", "Densities of states are of both spins, and are converged to about 5%, except beside narrow peaks and in dips. Those at the Fermi level are averaged over about 0.1 eV, so beside a steep edge they take in its tail.", "The remaining notes are on the crystal's structure and ground state.", "r²SCAN puts the magnetic metals Cr, Fe and Co too low in energy beside many of their compounds, so one that has been made can seem unstable, most of all where that element is among its competing phases.", "r²SCAN can give a metal moments that are too large, or that the real one lacks, and can choose the wrong order."], "caution": "Some of these results are doubtful; see the notes after them.", "structure": {"cell": {"a": 10.369, "b": 14.557, "c": 8.947, "beta": 124.65}, "sites": [["Mg", "2a", 0, 0, 0], ["Mg", "2a", 0.0169, 0, 0.3645], ["Mg", "2a", 0.3205, 0, 0.0621], ["Mg", "2a", 0.4001, 0, 0.6952], ["Mg", "4b", 0.0238, 0.3089, 0.6674], ["Mg", "4b", 0.0555, 0.3744, 0.3749], ["Mg", "4b", 0.2093, 0.2014, 0.0372], ["Mg", "4b", 0.3333, 0.3266, 0.3596], ["Mg", "4b", 0.3507, 0.3415, 0.7594], ["Mg", "4b", 0.4553, 0.1537, 0.9595], ["Co", "2a", 0.6898, 0, 0.7183], ["Al", "2a", 0.6539, 0, 0.1876], ["Al", "2a", 0.8235, 0, 0.5595], ["Al", "4b", 0.0034, 0.1887, 0.1727], ["Al", "4b", 0.1033, 0.0937, 0.7194], ["Al", "4b", 0.1923, 0.1853, 0.5385], ["Al", "4b", 0.2355, 0.4096, 0.9816], ["Al", "4b", 0.2719, 0.0911, 0.3408]], "relaxed_in": "r²SCAN", "starting_structure": "a calculated one from the Open Quantum Materials Database"}, "values": {"filled_shells": {"Co 3d": {"electrons_per_atom": 8.2, "centre_eV": -1.46, "lower_mark_eV": -2.6, "upper_mark_eV": -0.5}, "Al 3p": {"electrons_per_atom": 3.0, "centre_eV": -3.25, "lower_mark_eV": -6.6, "upper_mark_eV": -0.9}}, "states_at_the_fermi_level_per_eV_per_atom": 0.35, "mean_states_per_eV_per_atom_in_ranges_from_the_fermi_level": {"−1.5 to 0 eV": 0.42, "−0.3 to 0 eV": 0.3, "0 to 0.3 eV": 0.38, "0 to 1.5 eV": 0.41}, "shares_at_the_fermi_level_percent": {"Al 3p": 35, "Co 3d": 12, "the rest": 53}, "states_at_the_fermi_level_per_eV_per_atom_of_its_element": {"Co 3d": 1.2, "Al 3p": 0.3}}, "ground_state": {"method": "r²SCAN", "program": "our DFT code", "energy_above_hull_meV_per_atom": 56, "magnetic_order": "antiferromagnetic", "kind_of_order_is_decided_in_this_method": false}, "notes_on_the_results": {"notes": ["Within 1.5 eV of the Fermi level the density of states, per eV and atom and averaged over about 0.1 eV, is highest (0.49) at −1.35 eV. Within 1.5 eV of the Fermi level it is lowest (0.28) at −0.20 eV.", "The rest of the states lies in shells that aren't named, such as most elements' outer s, or in no orbital, as between the atoms. At the Fermi level it is so large that the named shells are a poor description. Most metals' empty p shells aren't projected on, so their neighbours' counts and shares take in part of that weight.", "The remaining notes are on the crystal's structure and ground state.", "The magnetic order is undecided, since the lowest states are too close to rank with confidence."]}, "run_times": {"this_property": ["Our DFT code, r²SCAN single point with density of states (58 atoms, 4×4×4 k-mesh, 7×7×7 k-mesh for the density of states, spin-polarised): 9.4 min on 16 vCPUs (AMD EPYC)."]}}